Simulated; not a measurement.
{"formula": "Zn2SiO4", "space_group": "Pbca", "property": "lattice thermal conductivity", "of": {"temperature_K": 300}, "method": {"name": "the phonons' Boltzmann equation with three-phonon, four-phonon and isotope scattering, and wave-like tunnelling between branches, on forces from r²SCAN", "program": "The DFT code, phono3py 4.13 and FourPhonon 1.3, with our own scripts for the force constants", "known_error": "Our test against measurement left out runs that failed such a check."}, "notes": ["An element's sites are numbered in the order in which the structure lists them.", "Wavevectors q are in the reciprocal axes of the conventional cell.", "The remaining notes are on the crystal's structure and ground state.", "The measured crystal that matches it was made under high pressure, and may be only metastable at normal pressure.", "A real form can lie above another if it is made at high pressure or temperature. DFT can also misrank two forms, as r²SCAN puts rutile above anatase, and hcp Co above bcc.", "The gap in r²SCAN is typically 20 to 30% too narrow, by our tests."], "caution": "Some of these results are doubtful; see the notes after them.", "values": {"conductivity_W_per_m_K": null}, "structure": {"cell": {"a": 6.108, "b": 10.905, "c": 9.678}, "sites": [["Zn", "8c", 0.0563, 0.1594, 0.185], ["Zn", "8c", 0.1539, 0.5634, 0.9193], ["Si", "8c", 0.1371, 0.6246, 0.6196], ["O", "8c", 0.0758, 0.1359, 0.9814], ["O", "8c", 0.0971, 0.5132, 0.7301], ["O", "8c", 0.1495, 0.0987, 0.5231], ["O", "8c", 0.1686, 0.7511, 0.2148]], "relaxed_in": "r²SCAN", "starting_structure": "a measured one from the Crystallography Open Database"}, "ground_state": {"method": "r²SCAN", "program": "dft", "energy_above_hull_meV_per_atom": 45, "magnetic_order": "none"}, "notes_on_the_results": {"notes": ["The conductivity isn't settled, since the mesh of phonons is too coarse for it.", "The solution itself came to 5.68 W/(m K), as a mean over directions. That and the figures below may be far off, and count as no values. The force constants were fitted to the forces in 36 randomly displaced supercells, with Born charges found by perturbation theory with r²SCAN.", "By direction, the solution came to 7.67 W/(m K) along a, 4.68 along b and 4.69 along c.", "The heat capacity is 2.54 MJ/(m³ K). In displacements as large as classical thermal motion's, the cubic forces are 15% of the harmonic ones. The strongest bonds set that figure, which says little of a loosely held atom. Over all the modes, most of which carry little heat, the phonons' widths are on average 1.6% of their frequencies. Four-phonon collisions make 7% of the scattering of those that carry the heat.", "Half of the heat is carried by phonons below 51 cm⁻¹, and nine tenths below 132, in a spectrum that reaches 1000 and whose widest gap runs from 632 to 837. Half is carried by free paths of over 73 nm, in modes that hold 0.53% of the heat capacity. Half is carried by phonons that are faster than 2.6 km/s, and half by those that live longer than 24 ps. These medians follow whichever modes still carry the heat, so more scattering can raise them.", "By frequency, 33% of the heat is carried below 40 cm⁻¹, and from there, in steps of 20 cm⁻¹, the shares are 29, 15, 6, 4, 3, 2 and 1%, with 5% above 180. By branch, counted from the lowest at each wavevector, the first 6 carry 28, 29, 9, 4, 6 and 2%, and the other 162 together 23%.", "These are the 8 modes with the largest shares of the heat on this mesh of 63 wavevectors, each with its number of equivalent wavevectors, its frequency, speed and lifetime, and their joint share: branch 3 at q = (1/7, 0, 0), ×2, 52 cm⁻¹, 6.2 km/s, 30 ps, 5.7%; branch 2 at q = (1/7, 0, 0), ×2, 23 cm⁻¹, 2.9 km/s, 120 ps, 5.2%; branch 1 at q = (0, 0, 1/3), ×2, 34 cm⁻¹, 2.8 km/s, 68 ps, 4.8%; branch 2 at q = (0, 0, 1/3), ×2, 36 cm⁻¹, 2.8 km/s, 55 ps, 4.0%; branch 1 at q = (1/7, 0, 0), ×2, 22 cm⁻¹, 2.9 km/s, 97 ps, 4.0%; branch 2 at q = (0, 1/3, 0), ×2, 32 cm⁻¹, 2.9 km/s, 59 ps, 3.8%; branch 1 at q = (1/7, 1/3, 0), ×4, 38 cm⁻¹, 2.6 km/s, 44 ps, 3.7%; branch 2 at q = (1/7, 1/3, 0), ×4, 46 cm⁻¹, 3.3 km/s, 28 ps, 3.7%. The modes nearest Γ also stand for the longer waves that the mesh misses, so their shares, and those of the lowest frequencies, depend on the mesh.", "It would be 7% higher without four-phonon scattering, 3% higher with one isotope of each element, and the same by relaxation times. Tunnelling between modes gives 7% of it, or 0.41 W/(m K), which is left out of the shares of the heat above. Our own correction for the longest sound waves, which phono3py's mesh samples poorly, gives 19% of the conductivity. In grains of 100 nm, whose walls scatter every phonon, it is 3.41 W/(m K), or 60% as much. That includes 0.42 W/(m K) of tunnelling, which was calculated again with the walls' scattering added to the modes' widths. Of the heat in those grains, tunnelling aside, half is carried below 66 cm⁻¹ and nine tenths below 165, and the lowest three branches carry 50%. With tunnelling, the conductivity within such a grain is 4.76 W/(m K) along a, 2.80 along b and 2.68 along c. Tunnelling isn't calculated again for the mean values without four-phonon scattering and with one isotope of each element, but is held at 0.41 W/(m K).", "By the fitted force constants, the lowest optical mode at Γ is 58 cm⁻¹, moving the atoms mostly along a, with 62% of its kinetic energy on Zn (56% on Zn2), 28% on O (12% on O3) and 10% on Si; and the lowest mode of the waves that double the cell, at q = (0, 1/2, 0), is 38 cm⁻¹, moving the atoms mostly along a, with 60% of its kinetic energy on Zn (35% on Zn2 and 26% on Zn1), 28% on O and 12% on Si. Under 40 cm⁻¹ the fit can be off by tens of cm⁻¹, and can hide a weak instability. A mode can be low because its atoms are heavy, so these shares needn't show which atom is held most loosely.", "A separate calculation of its harmonic spectrum, by frozen waves, found no imaginary mode at its own wavevectors.", "The remaining notes are on the crystal's structure and ground state.", "The crystal lies 45 meV per atom above another structure of this formula, a measured one (COD 9007627) in space group R-3."]}, "run_times": {"this_property": ["Drawing of randomly displaced supercells: 7 s on 4 vCPUs (Intel Xeon).", "r²SCAN single point, 11 runs: from 16 s (168 atoms, 2 k-points) to 79 s (280 atoms, 4 k-points) on 16 vCPUs, summing to 6.7 min.", "r²SCAN single point, 27 runs: from 42 s (168 atoms, 2 k-points) to 3.6 min (224 atoms, 4 k-points) on 4 vCPUs, summing to 47 min.", "r²SCAN single point, 2 runs: 3 s (224 atoms, 2 k-points) and 4 s (280 atoms, 4 k-points) on one H100 GPU.", "r²SCAN DFPT permittivity and Born charges with their ground state (56 atoms, 16 k-points, further k-points of its own for the field's response): 57 s on 16 vCPUs (AMD EPYC).", "phono3py and FourPhonon, phonon Boltzmann transport with three-phonon scattering and randomly sampled four-phonon processes, after a fit of force constants to given forces (56 atoms, 63 three-phonon q-points): 13 min on 16 vCPUs (AMD EPYC).", "Together these used 8.7 vCPU-hours and 8 s of an H100."]}}